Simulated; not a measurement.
{"formula": "Ge3N4", "space_group": "P31c", "property": "surface energy and band edges", "of": {"face": "(1 0 -1 1)", "terminations": ["N, with GeN2 at 0.35 Å beneath it as cut", "N, with N at 0.10 Å and Ge at 0.68 Å beneath it as cut"]}, "method": {"name": "r²SCAN on a slab", "program": "dft"}, "notes": ["The cut breaks 9.2 Ge–N (1.82 to 1.85 Å) bonds per nm², for the two new faces together.", "The slab's two sides differ, so its energy and stress are their means, and any pair of numbers is in the order of the terminations.", "The slab is bare and stoichiometric. A learned potential (PET-OMat) chose its cut.", "The remaining notes are on the crystal's structure and ground state.", "The gap in r²SCAN is typically 20 to 30% too narrow, by our tests."], "caution": "Some of these results are doubtful; see the notes after them.", "values": {"mean_surface_energy_J_per_m2": null, "ionisation_energy_eV": null, "electron_affinity_eV": null}, "structure": {"cell": {"a": 8.215, "c": 5.94}, "sites": [["Ge", "6c", 0.0823, 0.5115, 0], ["Ge", "6c", 0.0859, 0.8326, 0.2963], ["N", "2a", 0, 0, 0.2972], ["N", "2b", "1/3", "2/3", 0.9391], ["N", "6c", 0.0032, 0.6835, 0.0428], ["N", "6c", 0.0447, 0.3884, 0.2722]], "relaxed_in": "r²SCAN", "starting_structure": "a calculated one from the Materials Project", "slab": {"atoms": 140, "thickness_A": 22.8, "surface_cell": {"a": 8.21, "b": 10.14, "gamma": 66.1}}}, "ground_state": {"method": "r²SCAN", "program": "dft", "energy_above_hull_meV_per_atom": 0, "magnetic_order": "none"}, "notes_on_the_results": {"notes": ["As cut, the slab has an electric field inside, from a polar cut or from charge that passes between its sides, and it wasn't relaxed. Another termination of this face needn't have one. Such a field tilts a slab's levels, and makes its energy depend on its thickness. So its figures are unreliable, and none is given as a value."], "on_the_method": {"known_error": "None applies, since it gives no value."}}, "run_times": {"this_property": ["The learned potential PET-OMat, first guess at the structure, which DFT may not use (28 atoms): 7 s on 4 vCPUs (AMD EPYC).", "The learned potential PET-OMat, screening and relaxations of candidate slabs, 5 runs: from 1.9 min (at most 128 atoms, 1 face) to 5.9 min (at most 200 atoms, 4 faces) on 16 vCPUs, summing to 20 min.", "r²SCAN single point, 23 runs: from 20 s (84 atoms, 9 k-points, cell with vacuum) to 15 min (140 atoms, 40 k-points, cell with vacuum) on 16 vCPUs, summing to 79 min.", "r²SCAN single point, 6 runs: from 15 s (56 atoms, 4 k-points, cell with vacuum) to 62 s (28 atoms, 90 k-points) on 4 vCPUs (AMD EPYC), summing to 3.2 min.", "r²SCAN relaxation in a fixed cell, 10 runs (cell with vacuum): from 16 s (56 atoms, 4 k-points, 6 steps) to 7.2 min (140 atoms, 21 k-points, 5 steps) on 16 vCPUs, summing to 23 min.", "HSE06 single point with band energies (28 atoms, 36 k-points, bands at 1 k-point): 52 s on 16 vCPUs (AMD EPYC).", "r²SCAN single point with band energies, 2 runs (28 atoms, bands at 1 k-point): 17 s (24 k-points) and 19 s (36 k-points) on 4 vCPUs (AMD EPYC).", "r²SCAN single point with band energies, 2 runs (cell with vacuum): 54 s (84 atoms, 9 k-points, bands at 8 k-points) and 3.4 min (140 atoms, 10 k-points, bands at 18 k-points) on 16 vCPUs.", "HSE06 single point, 2 runs (56 atoms, cell with vacuum): 4.5 min (4 k-points) and 42 min (12 k-points) on 16 vCPUs (AMD EPYC).", "HSE06 single point, 2 runs (84 atoms, cell with vacuum): 33 min (6 k-points) and 70 min (8 k-points) on 32 vCPUs (AMD EPYC).", "Together these used 101 vCPU-hours.", "These runs were for 5 cuts of its faces together."]}}